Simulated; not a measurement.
{"material": "P4/mbm Ta₃B₂(100) on P-6m2 WN(10-10)", "family": "joints between two conductors", "design": {"substrate": "WN", "film": "Ta3B2", "fit": 1}, "method": "One abrupt interface between two stoichiometric slabs in vacuum, at 0 K, with the film strained to the substrate. Indices are on the axes of each space group's standard setting. Each crystal was relaxed beforehand in r²SCAN+rVV10 in VASP. The learned potential PET-MAD ranked its faces and endings, and with D3 chose the arrangement, and but for magnetic metals and some other magnets set the film's thinning and inner displacements and each slab's far face, which DFT holds as they are. r²SCAN+rVV10 in our DFT code (PAW, 480 eV, dipole correction) relaxed up to 6 Å on each side of the interface, and the same atoms of each slab alone, for up to three pairs of endings. The values are those of the pair with the highest work of separation less the cost of its two cuts, which is the potential's less what the bare slabs gain in DFT.", "check_against_measurements": {"summary": "The works were compared with published values for 30 pairs. The 6 pairs of solid elements, whose values rest on estimated surface energies, were 0.27 J/m² off (root mean square), but the 24 of a metal on a carbide, nitride or boride, mostly measured as liquid drops and then raised by 28% (the median by which the solid metals' calculated surface energies exceed their liquids' measured surface tensions), were 1.3 J/m² too high on average, and their differences hardly beat predicting none (1.15 against 1.26 J/m²). The work functions of 41 faces, nearly all of elements, were 0.31 eV off, and 0.11 eV too low on average. Works between other compounds, and the distance, are unchecked. About a fifth of the library was added after this comparison: most of its magnets, ordered alloys and semimetals, every crystal of over 24 atoms, and those with Pr, Nd or a noble gas.", "properties": {"work of separation": {"bar": "missed, with an error in a change of 1.18 J/m², against a bar of 0.45 and 1.44 for predicting no change", "least_change_taken_as_resolved": "1.45 J/m²"}, "contact potential": {"bar": "missed, with an error in a change of 0.41 eV, against a bar of 0.30 and 0.82 for predicting no change", "least_change_taken_as_resolved": "0.45 eV"}}}, "warnings": ["Nothing tests how far the two crystals would react in time, or whether this interface could be grown. Other faces, endings or oxygen contents can give very different values."], "substrate": {"formula": "WN", "space_group": "P-6m2", "lattice_lengths_A": [2.845, 2.845, 2.888], "face": "(10-10)", "cells_in_the_ending": 1, "outer_planes_before_relaxing": "N, W at 0.8 Å, N at 2.5 Å", "on_the_relaxed_bare_face": "each element's outermost atom lies at a depth of 0.0 Å for N and 0.7 Å for W", "bare_work_function_eV": 5.08}, "film": {"formula": "Ta3B2", "space_group": "P4/mbm", "lattice_lengths_A": [6.169, 6.169, 3.28], "face": "(100)", "cells_in_the_ending": 1, "outer_planes_before_relaxing": "Ta, B at 0.4 Å, Ta at 1.1 Å, B at 1.8 Å", "on_the_relaxed_bare_face": "each element's outermost atom lies at a depth of 0.0 Å for Ta and 0.5 Å for B", "note": "The lattice lengths are the unstrained crystal's, and the bare levels the strained film's.", "bare_work_function_eV": 4.3}, "fit": "2 cells of Ta₃B₂(100) on 5 of WN(10-10), with [010] along [2-423], in 41.1 Å² and 90 atoms; the film is strained by +3.5% and −1.9% in the plane and −0.1% along its normal", "values": {"work_of_separation_J_per_m2": 3.35, "shortest_distance_across_A": 2.0, "contact_potential_eV": -0.78}, "standard_errors": {"work_of_separation_J_per_m2": 0.08, "contact_potential_eV": 0.16, "shortest_distance_across_A": 0.24}, "definitions": {"work_of_separation_J_per_m2": "The energy to part the interface into two relaxed slabs, with the film still strained.", "shortest_distance_across_A": "The shortest distance between an atom of the substrate and one of the film.", "contact_potential_eV": "The film's work function less the substrate's, on the bare faces that join.", "standard_errors": "Rough allowances for tied endings, a field in a slab, charge in r²SCAN's bands or a semimetal's gap on the k-mesh. They aren't statistical, and leave out the method's own error."}, "search": ["the learned potential PET-MAD, with D3's dispersion, relaxed 30 placings of 3 pairs of endings, and has a work of separation of 3.40 J/m² for this one", "WN ends, before relaxing and in one cell of its face, in N, W at 0.8 Å, N at 2.5 Å", "Ta₃B₂ ends, before relaxing and in one cell of its face, in Ta, B at 0.4 Å, Ta at 1.1 Å, B at 1.8 Å"], "other_endings": ["in the same DFT with Ta₃B₂ ending in B, Ta at 0.4 Å, Ta at 1.3 Å, B at 1.7 Å, which ranks 0.08 J/m² behind: contact potential −0.46 eV and work of separation 3.52 J/m², with a bare work function of 4.62 eV for Ta₃B₂ and B–N nearest across (its joined cell's furthest atom, of N, moved 0.92 Å)", "in the same DFT with Ta₃B₂ ending in Ta, B at 0.7 Å, Ta at 1.1 Å, Ta at 2.0 Å, which ranks 0.46 J/m² behind: contact potential −1.40 eV and work of separation 3.16 J/m², with a bare work function of 3.68 eV for Ta₃B₂ and Ta–N nearest across (its joined cell's furthest atom, of Ta, moved 0.79 Å)", "another pair of endings ties with the first, in this ranking or in the potential's alone, so its values could have come first"], "bonding": "shortest distance across 2.00 Å (Ta–N, the film's atom first); contacts within 1.17 times their covalent radii and 0.7 Å of both atoms' shortest: Ta–N 14.6 per nm² at 2.00–2.28 Å, Ta–W 2.4 per nm² at 2.83 Å", "structure": {"cell_A": [[-5.69, 2.888, 0.0], [-2.845, -5.776, 0.0], [0.0, 0.0, 38.4]], "symbols": "W N W N W N W N W N W N W N W N W N W N W N W N W N W N W N W N W N W N W N W N W N W N W N W N W N Ta B Ta B Ta Ta B Ta B Ta Ta B Ta B Ta Ta B Ta B Ta Ta B Ta B Ta Ta B Ta B Ta Ta B Ta B Ta Ta B Ta B Ta", "substrate_atoms": 50, "positions_from_the_learned_potential_A": [[-5.69, -2.89, 7.57], [-4.27, -1.45, 8.28], [-4.27, -2.89, 9.93], [-2.85, -1.44, 10.78], [-5.69, -2.89, 12.41], [-4.27, -1.44, 13.23], [-4.29, -2.88, 14.87], [-2.86, -1.44, 15.64], [-5.69, -2.91, 17.36], [-4.31, -1.47, 18.13], [-5.69, -0.0, 7.57], [-4.27, 1.44, 8.28], [-4.27, -0.0, 9.93], [-5.69, -4.33, 10.78], [-5.69, -0.0, 12.41], [-4.27, 1.44, 13.23], [-4.28, -0.0, 14.87], [-2.84, 1.44, 15.69], [-5.66, -0.03, 17.35], [-4.14, 1.41, 18.13], [-2.84, -2.89, 7.57], [-1.42, -1.45, 8.28], [-1.42, -2.89, 9.93], [-5.69, 1.45, 10.78], [-2.84, -2.89, 12.41], [-1.42, -1.44, 13.23], [-7.11, 0.0, 14.88], [-5.66, 1.42, 15.65], [-2.88, -2.89, 17.28], [-1.39, -1.47, 17.85], [-2.84, -0.0, 7.57], [-4.27, -4.33, 8.28], [-1.42, -0.0, 9.93], [-2.85, -4.33, 10.78], [-2.84, 0.0, 12.41], [-4.27, -4.33, 13.23], [-1.43, -0.01, 14.88], [-2.86, -4.32, 15.64], [-2.86, -0.02, 17.35], [-4.28, -4.34, 18.15], [-5.69, 2.89, 7.57], [-7.11, -1.45, 8.28], [-7.11, -2.89, 9.93], [-5.69, -1.44, 10.78], [-8.53, -2.89, 12.41], [-7.11, -1.44, 13.23], [-7.1, -2.89, 14.87], [-5.69, -1.42, 15.67], [-5.66, 2.86, 17.26], [-7.2, -1.46, 17.98], [-4.21, 0.25, 30.83], [-2.13, 1.01, 30.37], [-5.49, 2.7, 30.04], [-3.32, 1.61, 29.16], [-2.33, -0.7, 28.79], [-5.2, 0.75, 27.94], [-0.4, 0.12, 27.52], [-2.64, 1.26, 26.82], [-4.87, 2.39, 26.17], [-1.51, -1.12, 25.75], [-4.35, 0.32, 24.85], [-2.02, 0.95, 24.42], [-5.48, 2.7, 23.78], [-3.24, 1.57, 23.14], [-2.37, -0.66, 22.63], [-5.11, 0.71, 21.84], [-0.4, 0.13, 21.54], [-2.85, 1.39, 19.98], [-4.97, 2.42, 20.37], [-1.33, -1.23, 19.83], [-5.63, -2.64, 30.83], [-3.55, -1.88, 30.37], [-6.91, -0.19, 30.04], [-4.74, -1.28, 29.16], [-3.75, -3.59, 28.79], [-6.62, -2.13, 27.94], [-1.82, -2.77, 27.52], [-4.06, -1.63, 26.82], [-6.29, -0.5, 26.17], [-2.93, -4.01, 25.75], [-5.77, -2.56, 24.85], [-3.44, -1.94, 24.4], [-6.91, -0.19, 23.76], [-4.65, -1.33, 23.1], [-3.8, -3.58, 22.63], [-6.53, -2.18, 21.81], [-1.92, -2.74, 21.48], [-4.12, -1.59, 20.24], [-6.37, -0.41, 20.37], [-2.73, -4.16, 19.77]], "relaxed_positions_A": [[-5.69, -2.89, 7.57], [-4.27, -1.45, 8.28], [-4.27, -2.89, 9.93], [-2.85, -1.44, 10.78], [-5.69, -2.89, 12.41], [-4.27, -1.44, 13.23], [-4.29, -2.88, 14.9], [-2.87, -1.43, 15.63], [-5.7, -2.88, 17.34], [-4.3, -1.46, 18.17], [-5.69, -0.0, 7.57], [-4.27, 1.44, 8.28], [-4.27, -0.0, 9.93], [-5.69, -4.33, 10.78], [-5.69, 0.0, 12.41], [-4.27, 1.44, 13.23], [-4.28, -0.0, 14.89], [-2.84, 1.43, 15.67], [-5.67, -0.01, 17.36], [-4.13, 1.42, 18.16], [-2.84, -2.89, 7.57], [-1.42, -1.45, 8.28], [-1.42, -2.89, 9.93], [-5.69, 1.45, 10.78], [-2.84, -2.89, 12.41], [-1.42, -1.44, 13.23], [-7.11, 0.01, 14.9], [-5.66, 1.41, 15.67], [-2.87, -2.87, 17.29], [-1.4, -1.42, 17.86], [-2.84, -0.0, 7.57], [-4.27, -4.33, 8.28], [-1.42, -0.0, 9.93], [-2.85, -4.33, 10.78], [-2.84, 0.0, 12.41], [-4.27, -4.33, 13.23], [-1.42, -0.0, 14.89], [-2.86, -4.31, 15.65], [-2.85, 0.02, 17.35], [-4.29, -4.3, 18.16], [-5.69, 2.89, 7.57], [-7.11, -1.45, 8.28], [-7.11, -2.89, 9.93], [-5.69, -1.44, 10.78], [-8.53, -2.89, 12.41], [-7.11, -1.44, 13.23], [-7.11, -2.89, 14.9], [-5.69, -1.41, 15.68], [-5.67, 2.89, 17.26], [-7.2, -1.45, 18.0], [-4.22, 0.22, 30.87], [-2.14, 0.98, 30.41], [-5.5, 2.67, 30.08], [-3.34, 1.58, 29.2], [-2.35, -0.72, 28.83], [-5.21, 0.73, 27.98], [-0.41, 0.09, 27.56], [-2.66, 1.24, 26.86], [-4.88, 2.37, 26.21], [-1.52, -1.15, 25.79], [-4.37, 0.3, 24.89], [-2.04, 0.93, 24.45], [-5.5, 2.68, 23.83], [-3.24, 1.54, 23.17], [-2.4, -0.68, 22.66], [-5.12, 0.7, 21.89], [-0.41, 0.1, 21.57], [-2.82, 1.37, 19.98], [-4.96, 2.39, 20.41], [-1.31, -1.27, 19.85], [-5.64, -2.67, 30.87], [-3.56, -1.91, 30.41], [-6.92, -0.21, 30.08], [-4.76, -1.31, 29.2], [-3.77, -3.61, 28.83], [-6.63, -2.16, 27.98], [-1.83, -2.79, 27.56], [-4.08, -1.65, 26.86], [-6.31, -0.52, 26.21], [-2.94, -4.03, 25.79], [-5.79, -2.59, 24.89], [-3.45, -1.97, 24.42], [-6.93, -0.21, 23.81], [-4.66, -1.36, 23.11], [-3.83, -3.59, 22.66], [-6.53, -2.2, 21.84], [-1.91, -2.79, 21.51], [-4.08, -1.62, 20.35], [-6.36, -0.44, 20.37], [-2.74, -4.2, 19.77]], "largest_force_eV_per_A": 0.046}, "run_times": ["structure search with the learned potential PET-MAD and D3 (90 atoms): 169 s on 16 vCPUs (AMD EPYC).", "r²SCAN+rVV10 relaxation of a slab in our DFT code, 7 runs (40 to 90 atoms): 34 to 721 s each on 16 vCPUs (AMD EPYC, Intel Xeon).", "r²SCAN+rVV10 single point of a slab in our DFT code, 7 runs (40 to 90 atoms): 20 to 422 s each on 16 vCPUs (AMD EPYC, Intel Xeon)."]}